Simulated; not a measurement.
{"molecule": "WFCl4", "what": "How tetrachlorofluorotungsten ionises, takes up an electron and breaks into ions, in the gas", "formula": "Cl4FW", "about": "Each species is calculated as one molecule in vacuum, in its lowest form found. Molecules are chosen to fill series, and some have never been made.", "series": ["The ions of MFCl4, in the gas", "The ions of WCl4X, in the gas", "The ions of WFₙCl4, in the gas", "The ions of WF₅₋ₙClₙ, in the gas", "The ions of WFClₙ, in the gas", "Ions by the loss of F from MFCl4, in the gas", "Ions by the loss of X from WCl4X, in the gas", "Ions by the loss of F from WF₅₋ₙClₙ, in the gas", "Ions by the loss of F from WFClₙ, in the gas", "Ions by the loss of Cl from MFCl4, in the gas", "Ions by the loss of Cl from WCl4X, in the gas", "Ions by the loss of Cl from WFₙCl4, in the gas", "Ions by the loss of Cl from WF₅₋ₙClₙ, in the gas", "Ions by the loss of Cl from WFClₙ, in the gas"], "method": {"program": "PySCF 2.15.1, with density fitting. Our own code converges most of its orbitals, by direct minimisation, moves the atoms, and does some of its sums in a faster order.", "structures": "Relaxed in ωB97X-D3(BJ) and def2-TZVP (def2-SVP on C and H past 12 atoms), with core potentials beyond Kr, and with diffuse s and p functions for an anion. Differences of its forces gave the harmonic vibrations. Hirshfeld's charges and spins rest on spherical, spin-restricted Hartree–Fock atoms in their ground configurations, with fractional fillings.", "search": "A neutral's shapes, conformers and spins were searched with the learned potential OrbMol-v2, and then with DFT. Each ion was relaxed in its likely spins, first in def2-SVP, from the neutral's structure, from forms that the potential proposed and, with up to 8 atoms, from stretched and bent ones. It's the lowest form that any start reached, even if its bonds changed. Other isomers weren't searched for, and may lie lower.", "energies": "Differences of single points on those structures, with all electrons and scalar relativity (X2C), in x2c-TZVPPall with diffuse s, p and d functions (on H, x2c-TZVPall with a diffuse s). Each electronic state is the lowest found in ωB97X-D3(BJ), and the other methods start from it. Open shells are unrestricted, and so is a singlet where that was found to lower it. The main method is ωB97M-V, whose VV10 term is added after convergence, and B2GP-PLYP is a double hybrid. Each species has the spin that is lowest in ωB97M-V, unless all three other functionals put another lower. PBE0, and r²SCAN more so, tend to spread a hole or an extra electron too widely, which makes such ions too stable. An anion counts only if it holds its electron, in ωB97M-V and at its own structure, since the energy of one that doesn't depends on the basis.", "CCSD(T)": "On BHandHLYP's determinant of the same state, in x2c-QZVPPall with diffuse s to f functions (on H, x2c-TZVPPall with diffuse s and p). The empty orbitals are cut to the natural ones with fillings over about 10⁻⁴, and MP2 adds the rest. The valence is correlated, with the outer core of groups 1 to 12 and the filled d shell of groups 13 and 14. It isn't extrapolated to a complete basis.", "shared_terms": "Every method's value includes the same spin–orbit shift, from two-component X2C with Boettger's screening, in a split-valence basis, with 30% exact and 70% non-collinear Slater exchange, whose spin part is scaled where a transition metal's spin would otherwise change. In tests that scaling itself lowered a state by up to 0.14 eV (2% of an ionisation energy), and which states had it isn't recorded. The shift can also miss much of a degenerate level's lowering, which matters most in small radicals of heavy metals. Adiabatic values and thresholds are for 0 K, with the same unscaled zero-point energies. Vertical ones have none. An affinity is positive where the anion lies below the neutral.", "neutrals_whose_search_was_refined_in_PBE0-D3(BJ)_in_dft": ["WFCl4", "WCl4"]}, "checks_against_measurements": ["On 24 measured vertical ionisation energies of transition metals' compounds (d⁰ and d¹⁰ halides and oxides, metallocenes and two carbonyls), ωB97M-V is off by a mean of 0.22 eV (2.3%), which passes the limit of 5% that was set beforehand, as do its trends. It had no case like this one, so this counts as unchecked.", "On 23 measured adiabatic ionisation energies of transition metals' compounds (small oxides, carbonyls, Cp compounds and three monofluorides), ωB97M-V is off by a mean of 0.22 eV (2.9%), which passes the limit of 5% that was set beforehand, as do its trends. It had no case like this one, so this counts as unchecked.", "On 36 measured adiabatic electron affinities of transition metals' compounds (mostly oxides and carbonyls, with only two halides), ωB97M-V is off by a mean of 0.20 eV (9.8%), which passes the limit of 12% that was set beforehand, as do its trends. It had no case like this one, so this counts as unchecked.", "On 14 measured vertical detachment energies (two thirds of them of metal halides' closed-shell anions), ωB97M-V is off by a mean of 0.13 eV (2.7%), but that is too few to judge. It gave no value for 1 more. Its mean signed error is -2.0%, and its largest is 0.22 eV. Its differences between related molecules are 17% off, and 5 of the 5 that are clearly not zero have the right sign. The other methods' mean errors are PBE0-D3(BJ) 11.1% on 14, r²SCAN-D4 15.0% on 14, B2GP-PLYP-D3(BJ) 5.4% on 14, CCSD(T) 1.2% on 14.", "On 16 measured thresholds of dissociative ionisation (of halomethanes, three hydrides and three carbonyls), ωB97M-V is off by a mean of 0.25 eV (2.1%), which passes the limit of 3% that was set beforehand, as do its trends. It had no case like this one, so this counts as unchecked.", "Vertical affinities and the other thresholds have no check of their own."], "check_of_the_search": "120 of these molecules, of up to 25 atoms, were drawn at random and calculated again from other starts, with twice the search. Of 63 main-group ones, 59 kept their ionisation energies and adiabatic affinity within 0.05 eV (about 0.5% of an ionisation energy), and in 1 a value changed by over 0.2 eV or only one search found the ion. Of 57 with a transition metal, 54 kept their ionisation energies and adiabatic affinity within 0.05 eV (about 0.5% of an ionisation energy), and in none a value changed by over 0.2 eV or only one search found the ion.", "check_in_a_second_code": "Psi4 1.11 repeated ωB97M-V's single points for 56 small molecules drawn at random, from its own first guess and with no search for the electronic state. Of 99 adiabatic ionisation energies and affinities, 88 agree within 0.02 eV (about 0.2% of an ionisation energy, or 1% of an affinity), and 9 differ by over 0.1 eV. In 8 of those Psi4's total energies are the higher, as they would be if it stopped in a higher state. The median difference is 0.3 meV. ", "ionisation": {"vertical_ionisation_energy": {"eV": {"ωB97M-V": 9.17, "PBE0-D3(BJ)": 8.88, "r²SCAN-D4": 8.59, "B2GP-PLYP-D3(BJ)": 8.68, "CCSD(T)": 8.88}, "agreement": "They agree on its sign, and span 0.58 eV (6% of ωB97M-V's).", "of_which_eV": {"spin–orbit": 0.07}}, "adiabatic_ionisation_energy": {"eV": {"ωB97M-V": 8.83, "PBE0-D3(BJ)": 8.6, "r²SCAN-D4": 8.37, "B2GP-PLYP-D3(BJ)": 8.46, "CCSD(T)": 8.66}, "agreement": "They agree on its sign, and span 0.46 eV (5% of ωB97M-V's).", "of_which_eV": {"zero-point": 0.02, "spin–orbit": 0.06}}, "the_ion's_relaxation_from_the_neutral's_structure_in_ωB97M-V_eV": -0.34, "the_orbital_that_is_emptied_in_ωB97M-V": {"percent_on": {"W 5d": 60, "Cl 3p": 38}, "rms_radius_Å": 1.8, "without_that_electron_it_is_a": "singlet"}}, "attachment": {"vertical_electron_affinity": {"eV": {"ωB97M-V": 3.07, "PBE0-D3(BJ)": 2.86, "r²SCAN-D4": 2.64, "B2GP-PLYP-D3(BJ)": 2.82, "CCSD(T)": 2.96}, "agreement": "They agree on its sign, and span 0.43 eV (14% of ωB97M-V's).", "of_which_eV": {"spin–orbit": 0.0}}, "adiabatic_electron_affinity": {"eV": {"ωB97M-V": 3.38, "PBE0-D3(BJ)": 3.12, "r²SCAN-D4": 2.93, "B2GP-PLYP-D3(BJ)": 3.11, "CCSD(T)": 3.29}, "agreement": "They agree on its sign, and span 0.45 eV (13% of ωB97M-V's).", "of_which_eV": {"zero-point": 0.03, "spin–orbit": -0.01}}, "anion's_vertical_detachment_energy": {"eV": {"ωB97M-V": 3.69, "PBE0-D3(BJ)": 3.44, "r²SCAN-D4": 3.18, "B2GP-PLYP-D3(BJ)": 3.38, "CCSD(T)": 3.54}, "agreement": "They agree on its sign, and span 0.51 eV (14% of ωB97M-V's).", "of_which_eV": {"spin–orbit": -0.01}}, "the_ion's_relaxation_from_the_neutral's_structure_in_ωB97M-V_eV": -0.31, "the_extra_electron's_orbital_in_the_relaxed_anion_in_ωB97M-V": {"percent_on": {"W 5d": 68, "Cl 3p": 22, "F 2p": 6, "beyond the free atoms' filled and partly filled shells": 4}, "rms_radius_Å": 1.6, "without_that_electron_it_is_a": "doublet"}}, "breaking": {"a_threshold_is": "The least energy that an electron has to bring, for two parts at rest in their lowest forms. An ion can appear later than that, since no barrier or rate of breaking is calculated, and attachment happens only at the molecule's resonances, which aren't calculated either. A negative threshold means that the step gives out energy. To break a bond into neutrals or an ion pair, an electron usually has to excite the molecule first, which can take several eV more than the energy given. Only the breaks that are listed were calculated, and another, such as one within a ligand or the loss of H2 or HX, may need less.", "breaks": [{"parts": [{"species": "WCl4", "name": "tungsten tetrachloride", "spins": {"WCl4": "triplet", "WCl4⁺": "doublet", "WCl4⁻": "quartet"}, "in_ωB97M-V_eV": {"adiabatic ionisation energy": 8.25, "adiabatic electron affinity": 2.3}}, {"species": "F", "name": "fluorine atom", "spins": {"F": "doublet", "F⁺": "triplet", "F⁻": "singlet"}, "in_ωB97M-V_eV": {"adiabatic ionisation energy": 17.43, "adiabatic electron affinity": 3.34}}], "thresholds": [{"bond dissociation energy at 0 K": "WFCl4 → WCl4 + F", "eV": {"ωB97M-V": 4.23, "PBE0-D3(BJ)": 4.23, "r²SCAN-D4": 4.5, "B2GP-PLYP-D3(BJ)": 4.34, "CCSD(T)": 4.29}, "agreement": "They agree on its sign, and span 0.27 eV (6% of ωB97M-V's).", "of_which_eV": {"zero-point": -0.08, "spin–orbit": 0.01}}, {"dissociative ionisation": "e⁻ + WFCl4 → WCl4⁺ + F + 2 e⁻", "eV": {"ωB97M-V": 12.49, "PBE0-D3(BJ)": 12.32, "r²SCAN-D4": 12.46, "B2GP-PLYP-D3(BJ)": 12.32, "CCSD(T)": 12.42}, "agreement": "They agree on its sign, and span 0.17 eV (1% of ωB97M-V's).", "of_which_eV": {"zero-point": -0.06, "spin–orbit": 0.02}, "dissociation_energy_of_WFCl4⁺_into_these_in_ωB97M-V_eV": 3.65}, {"dissociative ionisation": "e⁻ + WFCl4 → WCl4 + F⁺ + 2 e⁻", "eV": {"ωB97M-V": 21.66, "PBE0-D3(BJ)": 21.66, "r²SCAN-D4": 22.02, "B2GP-PLYP-D3(BJ)": 21.71, "CCSD(T)": 21.62}, "agreement": "They agree on its sign, and span 0.40 eV (2% of ωB97M-V's).", "of_which_eV": {"zero-point": -0.08, "spin–orbit": 0.01}, "dissociation_energy_of_WFCl4⁺_into_these_in_ωB97M-V_eV": 12.83}, {"dissociative attachment": "e⁻ + WFCl4 → WCl4⁻ + F", "eV": {"ωB97M-V": 1.94, "PBE0-D3(BJ)": 2.1, "r²SCAN-D4": 2.53, "B2GP-PLYP-D3(BJ)": 2.25, "CCSD(T)": 2.03}, "agreement": "They agree on its sign, and span 0.59 eV (30% of ωB97M-V's).", "of_which_eV": {"zero-point": -0.1, "spin–orbit": 0.02}, "dissociation_energy_of_WFCl4⁻_into_these_in_ωB97M-V_eV": 5.32}, {"dissociative attachment": "e⁻ + WFCl4 → WCl4 + F⁻", "eV": {"ωB97M-V": 0.9, "PBE0-D3(BJ)": 1.01, "r²SCAN-D4": 1.21, "B2GP-PLYP-D3(BJ)": 0.99, "CCSD(T)": 0.95}, "agreement": "They agree on its sign, and span 0.31 eV (34% of ωB97M-V's).", "of_which_eV": {"zero-point": -0.08, "spin–orbit": 0.02}, "dissociation_energy_of_WFCl4⁻_into_these_in_ωB97M-V_eV": 4.28}, {"ion pair": "e⁻ + WFCl4 → WCl4⁺ + F⁻ + e⁻", "eV": {"ωB97M-V": 9.15, "PBE0-D3(BJ)": 9.1, "r²SCAN-D4": 9.17, "B2GP-PLYP-D3(BJ)": 8.97, "CCSD(T)": 9.08}, "agreement": "They agree on its sign, and span 0.20 eV (2% of ωB97M-V's).", "of_which_eV": {"zero-point": -0.06, "spin–orbit": 0.03}}]}, {"parts": [{"species": "WFCl3", "name": "trichlorofluorotungsten", "spins": {"WFCl3": "triplet", "WFCl3⁺": "doublet", "WFCl3⁻": "quartet"}, "in_ωB97M-V_eV": {"adiabatic ionisation energy": 8.32, "adiabatic electron affinity": 2.31}}, {"species": "Cl", "name": "chlorine atom", "spins": {"Cl": "doublet", "Cl⁺": "triplet", "Cl⁻": "singlet"}, "in_ωB97M-V_eV": {"adiabatic ionisation energy": 12.99, "adiabatic electron affinity": 3.59}}], "thresholds": [{"bond dissociation energy at 0 K": "WFCl4 → WFCl3 + Cl", "eV": {"ωB97M-V": 2.96, "PBE0-D3(BJ)": 3.08, "r²SCAN-D4": 3.27, "B2GP-PLYP-D3(BJ)": 3.15, "CCSD(T)": 3.02}, "agreement": "They agree on its sign, and span 0.31 eV (10% of ωB97M-V's).", "of_which_eV": {"zero-point": -0.06, "spin–orbit": -0.04}}, {"dissociative ionisation": "e⁻ + WFCl4 → WFCl3⁺ + Cl + 2 e⁻", "eV": {"ωB97M-V": 11.27, "PBE0-D3(BJ)": 11.25, "r²SCAN-D4": 11.28, "B2GP-PLYP-D3(BJ)": 11.23, "CCSD(T)": 11.23}, "agreement": "They agree on its sign, and span 0.05 eV (0% of ωB97M-V's).", "of_which_eV": {"zero-point": -0.03, "spin–orbit": -0.04}, "dissociation_energy_of_WFCl4⁺_into_these_in_ωB97M-V_eV": 2.44}, {"dissociative ionisation": "e⁻ + WFCl4 → WFCl3 + Cl⁺ + 2 e⁻", "eV": {"ωB97M-V": 15.94, "PBE0-D3(BJ)": 16.06, "r²SCAN-D4": 16.3, "B2GP-PLYP-D3(BJ)": 16.04, "CCSD(T)": 15.92}, "agreement": "They agree on its sign, and span 0.38 eV (2% of ωB97M-V's).", "of_which_eV": {"zero-point": -0.06, "spin–orbit": -0.01}, "dissociation_energy_of_WFCl4⁺_into_these_in_ωB97M-V_eV": 7.11}, {"dissociative attachment": "e⁻ + WFCl4 → WFCl3⁻ + Cl", "eV": {"ωB97M-V": 0.65, "PBE0-D3(BJ)": 0.89, "r²SCAN-D4": 1.18, "B2GP-PLYP-D3(BJ)": 0.98, "CCSD(T)": 0.68}, "agreement": "They agree on its sign, and span 0.53 eV (82% of ωB97M-V's).", "of_which_eV": {"zero-point": -0.07, "spin–orbit": -0.01}, "dissociation_energy_of_WFCl4⁻_into_these_in_ωB97M-V_eV": 4.03}, {"dissociative attachment": "e⁻ + WFCl4 → WFCl3 + Cl⁻", "eV": {"ωB97M-V": -0.63, "PBE0-D3(BJ)": -0.44, "r²SCAN-D4": -0.3, "B2GP-PLYP-D3(BJ)": -0.36, "CCSD(T)": -0.5}, "agreement": "They agree on its sign, and span 0.33 eV (52% of ωB97M-V's).", "of_which_eV": {"zero-point": -0.06, "spin–orbit": 0.0}, "dissociation_energy_of_WFCl4⁻_into_these_in_ωB97M-V_eV": 2.75}, {"ion pair": "e⁻ + WFCl4 → WFCl3⁺ + Cl⁻ + e⁻", "eV": {"ωB97M-V": 7.69, "PBE0-D3(BJ)": 7.73, "r²SCAN-D4": 7.71, "B2GP-PLYP-D3(BJ)": 7.72, "CCSD(T)": 7.71}, "agreement": "They agree on its sign, and span 0.04 eV (1% of ωB97M-V's).", "of_which_eV": {"zero-point": -0.03, "spin–orbit": 0.0}}]}], "notes": ["In ωB97M-V the lowest dissociative ionisation here is e⁻ + WFCl4 → WFCl3⁺ + Cl + 2 e⁻, at 11.27 eV. It's the lowest in the other methods too.", "In ωB97M-V the lowest dissociative attachment here is e⁻ + WFCl4 → WFCl3 + Cl⁻, at -0.63 eV. It's the lowest in the other methods too."]}, "structures": [{"species": "WFCl4", "spin": "doublet", "⟨S²⟩_in_ωB97M-V": 0.75, "in_ωB97X-D3(BJ)": {"parts": [{"part": "W", "count": 1, "Hirshfeld_charge_e": 0.61, "Hirshfeld_spin": 0.74}, {"part": "F", "count": 1, "distances_Å": {"W–F": 1.82}, "Hirshfeld_charge_e": -0.14, "Hirshfeld_spin": 0.0}, {"part": "Cl", "count": 2, "distances_Å": {"W–Cl": 2.298}, "Hirshfeld_charge_e": -0.17, "Hirshfeld_spin": 0.09}, {"part": "Cl", "count": 2, "distances_Å": {"W–Cl": 2.227}, "Hirshfeld_charge_e": -0.06, "Hirshfeld_spin": 0.05}], "angles_degrees": {"Cl–W–Cl": [91, 111, 176], "Cl–W–F": [88, 124, 125]}, "zero_point_energy_eV": 0.212, "harmonic_wavenumbers_cm⁻¹": "78 99 145 147 163 171 274 366 388 431 440 720", "atoms_Å": "W 0.000 0.000 0.000; F -1.017 -0.425 -1.448; Cl -0.982 -1.759 1.106; Cl 2.030 -0.825 0.398; Cl 0.888 1.723 -1.235; Cl -0.616 1.411 1.609"}}, {"species": "WFCl4⁺", "spin": "singlet", "spins_relaxed": ["singlet", "triplet"], "starts_relaxed": {"by the learned potential": 24, "by DFT": 10}, "in_ωB97X-D3(BJ)": {"parts": [{"part": "W", "count": 1, "Hirshfeld_charge_e": 0.75}, {"part": "F", "count": 1, "distances_Å": {"W–F": 1.837}, "Hirshfeld_charge_e": -0.12}, {"part": "Cl", "count": 3, "distances_Å": {"W–Cl": 2.185}, "Hirshfeld_charge_e": 0.11}, {"part": "Cl", "count": 1, "distances_Å": {"W–Cl": 2.215}, "Hirshfeld_charge_e": 0.05}], "angles_degrees": {"Cl–W–Cl": [92, 120], "Cl–W–F": [88, 180]}, "zero_point_energy_eV": 0.232, "harmonic_wavenumbers_cm⁻¹": "75 77 165 165 185 249 250 423 475 479 479 713", "atoms_Å": "W 0.000 0.000 0.000; F 0.414 -1.153 -1.369; Cl -1.615 -1.362 0.558; Cl 2.014 -0.322 0.780; Cl -0.347 1.539 -1.511; Cl -0.500 1.397 1.645"}}, {"species": "WFCl4⁻", "spin": "triplet", "⟨S²⟩_in_ωB97M-V": 2.01, "spins_relaxed": ["singlet", "triplet"], "electronic_energies_of_other_low_spins_over_this_one_eV": {"singlet": {"ωB97M-V": 0.3, "PBE0-D3(BJ)": 0.31, "r²SCAN-D4": 0.3, "B2GP-PLYP-D3(BJ)": 0.31, "note": "This is a mixture of spins (⟨S²⟩ is 0.93 in ωB97M-V), so the pure singlet's gap may differ much. It's probably about twice as large."}}, "starts_relaxed": {"by the learned potential": 40, "by DFT": 18}, "in_ωB97X-D3(BJ)": {"parts": [{"part": "W", "count": 1, "Hirshfeld_charge_e": 0.41, "Hirshfeld_spin": 1.58}, {"part": "F", "count": 1, "distances_Å": {"W–F": 1.876}, "Hirshfeld_charge_e": -0.23, "Hirshfeld_spin": 0.06}, {"part": "Cl", "count": 2, "distances_Å": {"W–Cl": 2.393}, "Hirshfeld_charge_e": -0.37, "Hirshfeld_spin": 0.12}, {"part": "Cl", "count": 2, "distances_Å": {"W–Cl": 2.286}, "Hirshfeld_charge_e": -0.22, "Hirshfeld_spin": 0.07}], "angles_degrees": {"Cl–W–Cl": [91, 119, 176], "Cl–W–F": [88, 121]}, "zero_point_energy_eV": 0.186, "harmonic_wavenumbers_cm⁻¹": "81 96 136 137 141 154 194 312 317 386 395 657", "atoms_Å": "W 0.000 0.000 0.000; F -1.006 -0.393 -1.534; Cl -1.022 -1.889 1.055; Cl 2.077 -0.908 0.299; Cl 0.930 1.855 -1.193; Cl -0.823 1.396 1.611"}}], "run_times": ["ωB97X-D3(BJ) relaxations of a neutral species, with its vibrations, and its single points in four functionals and with spin–orbit coupling, and its ions at that structure, its Hartree–Fock orbitals and its dipole in small fields, in PySCF, 3 runs (5 to 6 atoms): 1,127 to 1,611 s each on 8 vCPUs (AMD EPYC).", "CCSD(T) in a quadruple-zeta basis, in PySCF, 6 runs (6 atoms): 347 to 3,083 s each on 32 vCPUs (AMD EPYC, Intel Xeon).", "search over the ions' shapes, conformers and spins, with the learned potential OrbMol-v2, 3 runs (5 to 6 atoms): 22 to 31 s each on 4 vCPUs (AMD EPYC).", "ωB97X-D3(BJ) relaxations of a cation, with its vibrations, and its single points in four functionals and with spin–orbit coupling, in PySCF, 3 runs (5 to 6 atoms): 519 to 1,282 s each on 8 vCPUs (AMD EPYC).", "ωB97X-D3(BJ) relaxations of an anion, with its vibrations, and its single points in four functionals and with spin–orbit coupling, in PySCF, 3 runs (5 to 6 atoms): 1,627 to 3,002 s each on 8 vCPUs (AMD EPYC).", "CCSD(T) in a quadruple-zeta basis, in PySCF, 12 runs (5 atoms): 1,198 to 6,142 s each on 16 vCPUs (AMD EPYC, Intel Xeon).", "ωB97X-D3(BJ) relaxations of a neutral species, with its vibrations, and its single points in four functionals and with spin–orbit coupling, and its ions at that structure, its Hartree–Fock orbitals and its dipole in small fields, in PySCF, 2 runs (1 atoms): 14 to 20 s each on 4 vCPUs (AMD EPYC).", "CCSD(T) in a quadruple-zeta basis, in PySCF, 6 runs (1 atoms): 6 to 10 s each on 4 vCPUs (AMD EPYC).", "ωB97X-D3(BJ) relaxations of a cation, with its vibrations, and its single points in four functionals and with spin–orbit coupling, in PySCF, 2 runs (1 atoms): 10 to 14 s each on 4 vCPUs (AMD EPYC).", "ωB97X-D3(BJ) relaxations of an anion, with its vibrations, and its single points in four functionals and with spin–orbit coupling, in PySCF, 2 runs (1 atoms): 13 s each on 4 vCPUs (AMD EPYC).", "search over shapes, conformers and spins, with the learned potential OrbMol-v2 (5 atoms): 22 s on 4 vCPUs (AMD EPYC)."]}